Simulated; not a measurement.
{"formula": "YSeF", "space_group": "P2_1/m", "property": "doping limits", "method": {"name": "r²SCAN supercells of the charged native defects, at one k-point, corrected for their size, and set against HSE06's band edges", "program": "VASP 6.6.1, with our DFT code for the band edges and the permittivity, and pydefect 0.10.1 for the correction", "known_error": "Where two crystals' limits differed by 0.75 eV or more, the one with the lower value had reached the higher measured carrier density in 26 of 26 p-type pairs, mostly against three oxides, and 36 of 47 n-type ones, and in wide gaps the limits can be too hopeful by 0.7 eV or more."}, "notes": ["A limit is the Fermi level at which the first of these native defects costs nothing, and says nothing of whether a dopant dissolves or is shallow. The growth may be as rich in F as the element is at 0 K, and isn't limited by the hot gas.", "The remaining notes are on the crystal's structure and ground state.", "The gap in r²SCAN is typically 20 to 30% too narrow, by our tests."], "caution": "Some of these results are doubtful; see the notes after them.", "structure": {"cell": {"a": 9.982, "b": 4.086, "c": 13.033, "beta": 104.73}, "sites": [["Y", "2e", 0.0389, 0.25, 0.3799], ["Y", "2e", 0.377, 0.25, 0.8864], ["Y", "2e", 0.5443, 0.25, 0.3726], ["Y", "2e", 0.8831, 0.25, 0.8609], ["Se", "2e", 0.1602, 0.25, 0.9885], ["Se", "2e", 0.3289, 0.25, 0.4819], ["Se", "2e", 0.5868, 0.25, 0.7708], ["Se", "2e", 0.7579, 0.25, 0.2642], ["F", "2e", 0.0859, 0.25, 0.2062], ["F", "2e", 0.5503, 0.25, 0.0444], ["F", "2e", 0.9128, 0.25, 0.6935], ["F", "2e", 1.0189, 0.25, 0.5501]], "relaxed_in": "r²SCAN", "starting_structure": "a calculated one from the Materials Project"}, "values": {"host_band_gap_eV": 3.05, "p_type_limit_above_valence_band_eV": 1.52, "n_type_limit_below_conduction_band_eV": -0.25, "growth_for_these_limits": "the best for each doping"}, "ground_state": {"method": "r²SCAN", "program": "our DFT code", "energy_above_hull_meV_per_atom": 12, "magnetic_order": "none"}, "notes_on_the_results": {"notes": ["The limits are from vacancies of Y, Se and F; interstitial Y, Se and F; the antisites F on Se, F on Y, Se on Y, Y on F, Y on Se and Se on F. Of the sites of Y, Se and F, only three each were calculated. Net charges are in brackets, with any spin. With its electrons paired, each is taken at its usual charges, or, if it has none, at growing charges of both signs, up to one that is too great for it, and beyond 4 only as far as its ions' full charges lead. Unpaired electrons are tried where one of those states has a level for them. A listed state needn't be the defect's stable one anywhere in the gap, and at a high charge may include carriers that the host traps beside it. The supercell has 72 atoms, and its images lie 10.0 Å apart. There, at one mean-value k-point, away from Γ, VASP relaxed 156 defect structures with PBEsol, and then, with r²SCAN, each defect's best at each charge that it held. A relaxation stops, often at its first step in the second functional, once it is predicted to gain under 4 meV more in the first or 8 meV in the second, and that gain is counted. One that runs out of steps may have up to 50 meV left. The size correction (after Kumagai and Oba) uses a static permittivity of 12.8 to 13.7 by axis.", "Aligned by the mean electrostatic potential, HSE06's valence-band top lies 0.29 eV below r²SCAN's, and its conduction-band bottom 0.19 eV above r²SCAN's, whose gap is 2.58 eV with the supercell's settings. The chemical potentials are bounded by the crystal's competing phases, calculated in our DFT code with r²SCAN at 0 K. Any lower form of its own formula is ignored. These energies put the crystal 12 meV per atom above its competing phases of other formulas, which is within the functional's error, so it is taken as level with them, which narrows the chemical potentials' range or fixes them.", "p-type limit: 1.52 eV, counted from the valence-band top into the gap. With the Fermi level there, the F vacancy (+) costs nothing. This is with chemical potentials, counted from the elements at 0 K, of −5.50 eV for Y, 0.00 eV for Se and −4.15 eV for F, in equilibrium with elemental Se, solid YF₃ from the Materials Project and solid Y₂Se₃ from the Materials Project.", "In that growth, with the Fermi level at the valence-band top, the formation energies, in the order in which the donors would pin it, are −1.52 eV for the F vacancy (+), −0.41 eV for Y on F (4+), 0.16 eV for the Se vacancy (2+), 0.28 eV for F on Se (+), 1.40 eV for Y on F (3+, spin 1/2), 1.83 eV for interstitial Y (3+), 0.62 eV for Se on Y (+), 3.13 eV for Y on Se (5+), 4.65 eV for Y on Se (4+, spin 1/2), 5.92 eV for F on Y (4+), 4.88 eV for Y on Se (3+), 3.40 eV for Y on F (2+, spin 1), 1.74 eV for interstitial F (+), 3.68 eV for interstitial Y (2+, spin 1/2), 5.84 eV for F on Y (3+, spin 1/2), 7.48 eV for Y on Se (2+, spin 1/2), 5.98 eV for Y on F (+, spin 3/2) and 9.60 eV for Y on Se (+, spin 1). Where a defect costs more at a greater charge, by these energies it never takes that charge with the Fermi level in the gap. For a lower form of interstitial F (+), F on Y (2+), a lower form of F on Y (4+), a lower form of Y on Se (+, spin 1), a lower form of Y on Se (3+), a lower form of Y on Se (5+), a lower form of Y on Se (2+, spin 1/2) and a lower form of Y on Se (4+, spin 1/2) there is only a rough estimate from PBEsol, by which each would pin the Fermi level later. Around the F vacancy (+), one F atom nearby moves 2.1 Å, into the empty site (so that the vacancy is then on that atom's site), and then has 3 Y at 2.28 to 2.51 Å and 2 F at 2.54 Å.", "n-type limit: −0.25 eV, counted from the conduction-band bottom into the gap, and so inside the band. Only with the Fermi level there would the Y vacancy (3−) cost nothing. In a gap this wide, the error in that edge leaves it open whether n-type doping is hindered. This is with chemical potentials, counted from the elements at 0 K, of −1.74 eV for Y, −2.51 eV for Se and −5.40 eV for F, in equilibrium with solid YF₃ from the Materials Project, solid Y₂Se₃ from the Materials Project and solid Y₃Se₄ (structure by analogy). The limit depends on how stable solid Y₃Se₄ really is, for which only a predicted structure was used.", "In that growth, with the Fermi level at the conduction-band bottom, the formation energies, in the order in which the acceptors would pin it, are 0.75 eV for the Y vacancy (3−), 2.07 eV for F on Y (4−), 3.23 eV for Se on Y (5−), 1.34 eV for interstitial Se (2−), 1.36 eV for interstitial F (2−, spin 1/2), 0.94 eV for interstitial F (−), 3.84 eV for Se on Y (4−, spin 1/2), 0.96 eV for the F vacancy (−), 4.03 eV for F on Y (3−, spin 1/2), 2.75 eV for the Y vacancy (2−, spin 1/2), 4.26 eV for Se on Y (3−), 1.56 eV for Se on F (−), 6.35 eV for Y on F (4−), 5.38 eV for Y on F (3−, spin 1/2), 4.85 eV for Y on F (2−), 7.83 eV for Y on Se (3−), 5.28 eV for F on Y (2−), 5.78 eV for Se on Y (2−, spin 1/2), 3.00 eV for interstitial Se (−, spin 1/2), 6.42 eV for Y on Se (2−, spin 3/2), 3.92 eV for Y on F (−, spin 1/2), 6.82 eV for Y on Se (−), 7.04 eV for Se on Y (−) and 7.48 eV for F on Y (−, spin 1/2). Where a defect costs more at a greater charge, by these energies it never takes that charge with the Fermi level in the gap. Around the Y vacancy (3−), its 6 nearest Se (at first 2.85 Å away) move about 0.1 Å outwards.", "HSE06 often falls short in a gap this wide. DD-RSH-CAM, a hybrid whose exact exchange follows the crystal's screening in r²SCAN, puts the band edges 3.7 eV apart, by our DFT code and without spin–orbit coupling. With its edges in place of HSE06's, the same defects would give a p-type limit of 1.89 eV. In our tests on four oxides and nitrides, published n-type limits lay within about 0.2 eV of DD-RSH-CAM's, and three p-type ones between the two hybrids'.", "Se on Y (3+) and Se on Y (2+) are left out, since each doesn't hold that charge here, and takes electrons from the valence band or from distant atoms. The Se vacancy (2−) and the Se vacancy (−) are left out, since each doesn't hold that charge here, and gives electrons to the conduction band or to distant atoms. Whether a defect holds a charge was tested only in PBEsol or r²SCAN, so a state that is left out might be held with the Fermi level between r²SCAN's band edge and HSE06's. The n-type limit lies beyond r²SCAN's own band edge, so such a state could pin the Fermi level sooner. One of the runs for F on Y (4−) gave no usable energy, so a cheaper form may have been missed. A hole or an electron in a wide orbital that is made of a band's own states is taken to move with that band's edge from r²SCAN to HSE06. The formation energies above include that change, which is 0.19 eV for interstitial F (2−, spin 1/2), 0.76 eV for Y on F (2−), 0.38 eV for Y on F (4−), 0.19 eV for Y on F (3−, spin 1/2), 0.38 eV for Y on Se (−), 1.14 eV for Y on Se (3−) and 0.38 eV for Y on Se (2−, spin 3/2)."]}, "run_times": {"this_property": ["Our DFT code, r²SCAN single point (24 atoms, 18 k-points): 19 s on 4 vCPUs (AMD EPYC).", "Our DFT code, HSE06 single point with band energies (24 atoms, 18 k-points, bands at 2 k-points): 4.5 min on 16 vCPUs (AMD EPYC).", "Our DFT code, r²SCAN single point with band energies (24 atoms, 36 k-points, bands at 4 k-points): 11 s on 16 vCPUs (AMD EPYC).", "Our DFT code, r²SCAN DFPT Γ-point phonons, permittivity and Born charges with their ground state (24 atoms, 36 k-points, further k-points of its own for the field's response): 3.0 min on 16 vCPUs (AMD EPYC).", "pydefect, finite-size charge corrections, 201 runs: 1 to 3 s each on 4 vCPUs, summing to 7.3 min.", "Our DFT code, r²SCAN DFPT permittivity and Born charges with their ground state (24 atoms, 36 k-points, further k-points of its own for the field's response): 75 s on 16 vCPUs (AMD EPYC).", "Our DFT code, RPA@r²SCAN dielectric matrix at one q-point with its ground state (24 atoms, 2 k-points, 2,145 empty bands, 100 eV screening cutoff): 92 s on 16 vCPUs (AMD EPYC).", "Our DFT code, DD-RSH-CAM single point (24 atoms, 18 k-points): 3.8 min on 16 vCPUs (AMD EPYC).", "Our DFT code, DD-RSH-CAM's screened stand-in single point with band energies (24 atoms, 18 k-points, bands at 2 k-points): 4.6 min on 16 vCPUs (AMD EPYC).", "Its runs, timed or not, include those on the perfect crystal, and any on an element, but not those behind its hull of competing phases."]}}